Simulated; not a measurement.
{"formula": "PbAc3Te2", "space_group": "Immm", "property": "Bader charges", "method": {"name": "r²SCAN+rVV10, with Bader's analysis of the density", "program": "our DFT code", "known_error": "In our tests on over 100 crystals, our DFT code's and VASP's mean charges of an element differed by 0.01 e in the median, and by about 0.3 e at most, in perchlorates, where our DFT code's match a calculation with all the electrons."}, "notes": ["A Bader charge is not an oxidation state: in a salt it's usually smaller, and in an alloy it also counts how the atoms share the space.", "Our own script averages the atoms' charges, and gives any maximum of the density on a bond between two like atoms of a non-metal or metalloid to those atoms.", "Electrons between the atoms, as in an electride, count as an atom's unless the density has a maximum there.", "The values leave out spin–orbit coupling."], "values": {"mean_charges_e": {"Pb": -2.04, "Ac": 1.69, "Te": -1.51}, "mean_basin_volumes_Å3": {"Pb": 50.2, "Ac": 29.2, "Te": 46.8}}, "structure": {"cell": {"a": 4.807, "b": 6.739, "c": 14.293}, "sites": [["Pb", "2a", 0, 0, 0], ["Ac", "2d", 0.5, 0, 0.5], ["Ac", "4j", 0.5, 0, 0.1608], ["Te", "4i", 0, 0, 0.332]], "relaxed_in": "r²SCAN+rVV10", "starting_structure": "a calculated one from the Alexandria database"}, "ground_state": {"method": "r²SCAN+rVV10", "program": "our DFT code", "energy_above_hull_meV_per_atom": 0, "magnetic_order": "none"}, "run_times": {"this_property": ["Our DFT code, r²SCAN+rVV10 single point with Bader charges (6 atoms, 432 k-points): 68 s on 4 vCPUs (Intel Xeon)."]}}